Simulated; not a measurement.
{"formula": "Sr5NbN5", "space_group": "Pbcm", "property": "effective masses", "method": {"name": "r²SCAN without spin–orbit coupling or phonons, as the bare bands' conductivity masses, averaged over each edge's carriers at 300 K", "program": "The DFT code and BoltzTraP2 26.3.1", "known_error": "We have no test on bands as narrow as its holes', whose masses depend strongly on the functional, and whose real carriers often hop as small polarons, while in our tests the electrons' masses of 12 semiconductors were 8% off HSE06's."}, "notes": ["A carrier's mass is the harmonic mean over directions.", "The distance to the next band is the least at one k-point, among the states within 0.1 eV of the edge.", "Values are capped at 50 mₑ. A heavier mass is only rough, and the interpolation's noise can make it far too light.", "Coordinates of k are in the reciprocal axes of the conventional cell.", "The remaining notes are on the crystal's structure and ground state.", "The gap in r²SCAN is typically 20 to 30% too narrow, by our tests."], "values": {"electron_mass_mₑ": 0.43, "electron_masses_by_direction_mₑ": {"along b": 0.37, "along c": 0.45, "along a": 0.48}, "electron_density_of_states_mass_mₑ": 0.42, "effective_density_of_conduction_states_at_300_K_per_cm3": 6.9e+18, "conduction_bottom_at": "Γ", "distance_to_the_next_conduction_band_eV": 0.48, "hole_mass_mₑ": 5.5, "hole_masses_by_direction_mₑ": {"along c": 2.0, "along b": 31, "along a": "over 50"}, "hole_density_of_states_mass_mₑ": 9.2, "effective_density_of_valence_states_at_300_K_per_cm3": 7e+20, "valence_top_at": "zone-boundary point k = (0.5, 0, 0)", "distance_to_the_next_valence_band_eV": 0.0}, "structure": {"cell": {"a": 6.456, "b": 17.898, "c": 7.289}, "sites": [["Sr", "4c", 0.0412, 0.25, 0], ["Sr", "4d", 0.1855, 0.0805, 0.25], ["Sr", "4d", 0.495, 0.735, 0.25], ["Sr", "8e", 0.2913, 0.5753, 0.0065], ["Nb", "4d", 0.2783, 0.4069, 0.25], ["N", "4d", -0.0034, 0.4482, 0.25], ["N", "4d", 0.1423, 0.6761, 0.25], ["N", "4d", 0.4746, 0.489, 0.25], ["N", "8e", 0.352, 0.1539, 0.5317]], "relaxed_in": "r²SCAN", "starting_structure": "a measured one from the Crystallography Open Database"}, "ground_state": {"method": "r²SCAN", "program": "dft", "energy_above_hull_meV_per_atom": 0, "magnetic_order": "none"}, "notes_on_the_results": {"notes": ["The valence band comes within 0.02 eV of its top at Γ too.", "Holes, whose edge lies at the zone-boundary point k = (0.5, 0, 0): 2.04 mₑ along c, 30.8 along b and 51 along a, with a harmonic mean of 5.55. Their band comes within 0.02 eV of that edge at Γ, where the gap counts as direct. Their density-of-states mass, with all bands and valleys, is 9.23 mₑ. At the edge's own wavevector, the next band lies 0.03 eV lower. Among the states within 0.1 eV of the edge, that vertical distance falls to zero."]}, "run_times": {"this_property": ["r²SCAN single point with band energies, 6 runs (44 atoms, 12 k-points): from 21 s (bands at 22 k-points) to 2.3 min (bands at 320 k-points) on 16 vCPUs (AMD EPYC), summing to 6.9 min.", "BoltzTraP2, band interpolation and Boltzmann transport (44 atoms, 14 bands, 258 irreducible k-points): 11 s on 4 vCPUs (AMD EPYC).", "Together these used 1.8 vCPU-hours."]}}